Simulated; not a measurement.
{"series": "Exchange of Cl in SiH2Cl2 with a co-reactant, in the gas", "what_changes": "the co-reactant", "about": "These values are gathered from the members' own records, and the series may have further members that aren't given here. A pair of members is compared in the methods that have both. The methods disagree on it if two put it in opposite orders, each by more than any stated margin, and it's otherwise too close to tell if one is within that margin. Signs are counted likewise. A percentage is null where the mean size is within the margin. Agreement between methods doesn't show that they're right.", "quantities": [{"quantity": "the reaction's enthalpy at 298 K, in kJ/mol", "methods_and_checks": ["Single points, in Gaussian bases, on PBE0-D3(BJ) structures, with shared vibrational and spin–orbit terms. CCSD(T) is in a triple-zeta basis, with MP2's correction to quadruple zeta. A member may never have been made. The check that follows covers only the members that are marked as within it. On 30 measured exchange enthalpies (nearly all the mean, per ligand, of replacing all of a centre's halides, methyls or hydrides with HF or water), ωB97M-V is off by a mean of 5 kJ/mol (11%), and passes the marks that were set beforehand."], "members": [{"member": "HF, which leaves F on the centre and gives H–Cl", "note": "It's within the check.", "ωB97M-V": -44.1, "PBE0-D3(BJ)": -35.9, "r²SCAN-D4": -45.2, "ωB97M(2)": -45.0, "CCSD(T)": -46.5}, {"member": "NH3, which leaves NH2 on the centre and gives H–Cl", "note": "It's within the check.", "ωB97M-V": 26.6, "PBE0-D3(BJ)": 29.1, "r²SCAN-D4": 28.9, "ωB97M(2)": 26.0, "CCSD(T)": 25.7}, {"member": "H2O, which leaves OH on the centre and gives H–Cl", "note": "It's within the check.", "ωB97M-V": -8.3, "PBE0-D3(BJ)": -2.8, "r²SCAN-D4": -8.4, "ωB97M(2)": -9.4, "CCSD(T)": -10.4}], "agreement": {"margin": 4.0, "all methods": {"on_each_member's_sign": {"agree": 2, "disagree": 0, "too_close_to_tell": 1}, "on_each_pair's_order": {"agree": 3, "disagree": 0}}, "PBE0-D3(BJ) against ωB97M-V": {"on_each_member's_sign": {"agree": 2, "disagree": 0, "too_close_to_tell": 1}, "on_each_pair's_order": {"agree": 3, "disagree": 0}, "mean_difference": 5.4, "mean_absolute_difference_as_percent_of_the_mean_size": 20.5, "mean_absolute_difference_in_changes_between_members_as_percent_of_their_mean_size": 8.1}, "r²SCAN-D4 against ωB97M-V": {"on_each_member's_sign": {"agree": 3, "disagree": 0}, "on_each_pair's_order": {"agree": 3, "disagree": 0}, "mean_difference": 0.367, "mean_absolute_difference_as_percent_of_the_mean_size": 4.4, "mean_absolute_difference_in_changes_between_members_as_percent_of_their_mean_size": 4.8}, "ωB97M(2) against ωB97M-V": {"on_each_member's_sign": {"agree": 3, "disagree": 0}, "on_each_pair's_order": {"agree": 3, "disagree": 0}, "mean_difference": -0.867, "mean_absolute_difference_as_percent_of_the_mean_size": 3.3, "mean_absolute_difference_in_changes_between_members_as_percent_of_their_mean_size": 0.7}, "CCSD(T) against ωB97M-V": {"on_each_member's_sign": {"agree": 3, "disagree": 0}, "on_each_pair's_order": {"agree": 3, "disagree": 0}, "mean_difference": -1.8, "mean_absolute_difference_as_percent_of_the_mean_size": 6.8, "mean_absolute_difference_in_changes_between_members_as_percent_of_their_mean_size": 2.1}}}, {"quantity": "the saddle point's enthalpy over the separate reactants at 298 K, in kJ/mol", "methods_and_checks": ["Single points, in Gaussian bases, on PBE0-D3(BJ) structures, with shared vibrational and spin–orbit terms. CCSD(T) is in a triple-zeta basis, with MP2's correction to quadruple zeta. A member may never have been made. The check that follows covers only the members that are marked as within it. A check on 9 measured activation energies (of β-hydride elimination from alkyls of B, Al and Ga, and of the decay of SiH4, Si2H6 and GeH4) missed its marks, as only 5 gave a saddle in PBE0. With ωB97M-V added for such saddles, 9 of the same cases give one, and ωB97M-V is off by a mean of 10 kJ/mol (6.3%), and most on Si2H6, whose saddle lies under its products. Its changes between like molecules are 83% off, and too few are clear for a verdict. Any complex of the two reactants isn't calculated here. Where a Lewis acid meets a base such as NH3 or H2O, the barrier from their complex can be higher by 100 kJ/mol or more."], "members": [{"member": "HF, which leaves F on the centre and gives H–Cl", "ωB97M-V": 98.0, "PBE0-D3(BJ)": 95.9, "r²SCAN-D4": 88.4, "ωB97M(2)": 106.5, "CCSD(T)": 110.9}, {"member": "NH3, which leaves NH2 on the centre and gives H–Cl", "ωB97M-V": 38.7, "PBE0-D3(BJ)": 27.7, "r²SCAN-D4": 27.1, "ωB97M(2)": 41.0, "CCSD(T)": 43.3}, {"member": "H2O, which leaves OH on the centre and gives H–Cl", "ωB97M-V": 55.1, "PBE0-D3(BJ)": 49.8, "r²SCAN-D4": 46.0, "ωB97M(2)": 61.1, "CCSD(T)": 64.2}], "agreement": {"margin": 4.0, "all methods": {"on_each_member's_sign": {"agree": 3, "disagree": 0}, "on_each_pair's_order": {"agree": 3, "disagree": 0}}, "PBE0-D3(BJ) against ωB97M-V": {"on_each_member's_sign": {"agree": 3, "disagree": 0}, "on_each_pair's_order": {"agree": 3, "disagree": 0}, "mean_difference": -6.13, "mean_absolute_difference_as_percent_of_the_mean_size": 9.6, "mean_absolute_difference_in_changes_between_members_as_percent_of_their_mean_size": 15.0}, "r²SCAN-D4 against ωB97M-V": {"on_each_member's_sign": {"agree": 3, "disagree": 0}, "on_each_pair's_order": {"agree": 3, "disagree": 0}, "mean_difference": -10.1, "mean_absolute_difference_as_percent_of_the_mean_size": 15.8, "mean_absolute_difference_in_changes_between_members_as_percent_of_their_mean_size": 4.2}, "ωB97M(2) against ωB97M-V": {"on_each_member's_sign": {"agree": 3, "disagree": 0}, "on_each_pair's_order": {"agree": 3, "disagree": 0}, "mean_difference": 5.6, "mean_absolute_difference_as_percent_of_the_mean_size": 8.8, "mean_absolute_difference_in_changes_between_members_as_percent_of_their_mean_size": 10.5}, "CCSD(T) against ωB97M-V": {"on_each_member's_sign": {"agree": 3, "disagree": 0}, "on_each_pair's_order": {"agree": 3, "disagree": 0}, "mean_difference": 8.87, "mean_absolute_difference_as_percent_of_the_mean_size": 13.9, "mean_absolute_difference_in_changes_between_members_as_percent_of_their_mean_size": 14.0}}}]}